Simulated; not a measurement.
{"formula": "TeO2F2", "space_group": "P4/mmm", "property": "band gap under pressure", "method": {"name": "r²SCAN+rVV10, from cells of slightly less and more volume with the shape and atoms relaxed, at 0 K", "program": "dft", "known_error": "In our tests of r²SCAN on nine mostly stiff crystals without moments, the gap's dE/d ln V was on average 1.0 eV from the measured one and its dE/dP 7 meV per GPa, though a soft crystal's error per GPa can be many times that."}, "notes": ["Its molecules, chains or layers are only weakly bound to one another, so the modulus, and any slope per GPa, is rough.", "The slopes leave out spin–orbit coupling, which can change them."], "caution": "Some of these results are doubtful; see the notes after them.", "structure": {"cell": {"a": 3.734, "c": 6.434}, "sites": [["Te", "1a", 0, 0, 0], ["O", "2f", 0, 0.5, 0], ["F", "2g", 0, 0, 0.2862]], "relaxed_in": "r²SCAN+rVV10", "starting_structure": "a calculated one from the Open Quantum Materials Database"}, "values": {"gap_slope_with_pressure_meV_per_GPa": -7.6, "gap_slope_with_log_volume_eV": 0.14, "least_direct_gap_slope_with_log_volume_eV": -0.14, "hydrostatic_bulk_modulus_GPa": 18.2}, "ground_state": {"method": "r²SCAN+rVV10", "program": "dft", "energy_above_hull_meV_per_atom": 133, "band_gap_eV": 1.07, "band_gap_with_spin_orbit_eV": 1.08, "magnetic_order": "none"}, "notes_on_the_results": {"notes": ["With 2% less and more volume (steps of 0.02 in ln V), and the shape and atoms relaxed, the pressure changes by +0.47 and −0.26 GPa, which is a bulk modulus of 18.2 GPa. Each 1% of volume changes a by 0.04% and c by 0.92%.", "The r²SCAN+rVV10 gap changes by −3 meV when squeezed and by +3 meV when stretched, so dE/d ln V is 0.14 eV and dE/dP is −7.6 meV per GPa.", "The least direct gap changes by +3 meV when squeezed and by −3 meV when stretched, so its dE/d ln V is −0.14 eV and its dE/dP is 7.5 meV per GPa.", "In this method a strain lowers the structure's energy, so it is mechanically unstable, and these results are for it with its symmetry kept.", "A slope of under 1 eV in the volume is within the method's error, so even its sign is unsure.", "The remaining notes are on the crystal's structure and ground state.", "At its size, the gap in r²SCAN+rVV10 is typically 20 to 40% too narrow, by our tests, and can be under half the real one."]}, "run_times": {"this_property": ["r²SCAN+rVV10 relaxation in a fixed cell, 5 runs (5 atoms, 392 k-points): from 11 s (1 step) to 19 s (3 steps) on 4 vCPUs (Intel Xeon), summing to 69 s.", "r²SCAN+rVV10 single point with band energies, 3 runs (5 atoms, 100 k-points, bands at 44 k-points): 10 s each on 4 vCPUs (Intel Xeon), summing to 30 s.", "Together these used 6.6 vCPU-minutes."]}}